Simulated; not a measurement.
{"material": "Cu₃Au(111) on MoB₂(01−12) (rhombohedral MoB₂ structure)", "family": "metal films on borides", "design": {"metal": "Cu3Au(111)", "substrate": "MoB2(01-12)"}, "interface": "Cu₃Au(111) on MoB₂(01−12) (rhombohedral MoB₂ structure)", "metal_structure": "L1₂", "model": "A clean film on a clean face, at 0 K. It is strained to a common cell with at least six of its atoms to a layer, and never to a smaller one or a multiple of that, even where the two lattices match, so it usually meets the face at many different sites. The work of adhesion is the work to part them, or twice the metal's surface energy if that is less. The contact angle follows from it by the Young–Dupré equation.", "method": "r²SCAN+rVV10 with PAW at 450 eV, in the DFT code. The learned potential PET-MAD searched for the face's reconstruction and the film's placing, and DFT relaxed the lowest that it found, with the ceramic's lower half held and the film's outer layers rigid. There is no dipole correction. Each material's crystal and surface energy, and an insulator's band edges, were calculated once beforehand, and aren't among this design's timed runs.", "check_against_measurements": {"summary": "The work of adhesion was compared with published wetting, mostly read at second hand (Samsonov 1973, Passerone 2006 and 2007, and others). Nearly all is of liquid drops, whose works were divided by 0.78, the median ratio of the liquids' measured tensions to the calculated surface energies. On 18 pairs, changes were 1.21 J/m² off, against 1.36 for predicting none. All 18 were calculated to wet fully, though 13 were measured at over 90°, perhaps on oxidised faces. Each value is then twice the metal's surface energy, whatever the substrate. With one disputed pair, Cu on TiB₂, the method is no better than predicting no change. The height is unchecked. Those pairs are all on TiB₂, ZrB₂ and HfB₂, so the other borides are unchecked, as are films of Sb, Bi and compounds.", "properties": {"work of adhesion": {"bar": "missed, with an error in a change of 1.21 J/m² where at most 0.45 was allowed, and 55% of signs right where 80% were needed", "least_change_taken_as_resolved": "1.3 J/m²"}}}, "known_limit": "The work to part is the strained film's, while the metal's surface energy is the unstrained one. The contact angle, the cap on the work of adhesion and any interface energy therefore mix the two, and may be biased where the strain changes the film's area by over 5%, as it does in this cell. The size of that bias wasn't calculated.", "warnings": ["To fit the cell, the film is strained by over 7% in one direction, far more than a thick film would hold. The work to part is that strained film's, while the metal's surface energy, which sets the contact angle and caps the work of adhesion, is the unstrained one.", "The film is perfectly ordered, and none of its elements is let gather at a face. Its contact angle is only formal."], "caution": "Some of these results are doubtful; see the notes after them.", "work_of_adhesion_J_per_m2": 3.26, "work_to_part_J_per_m2": 3.51, "work_to_part_before_sides_relax_J_per_m2": 4.34, "work_to_part_by_PET_MAD_J_per_m2": 2.77, "given_back_as_sides_relax_J_per_m2": {"film": 0.64, "ceramic": 0.2}, "contact_angle_degrees": 0, "metal_surface_energy_J_per_m2": 1.63, "ceramic_surface_energy_mean_of_both_faces_J_per_m2": 3.27, "first_layer_above_highest_ceramic_atom_angstrom": 1.7, "first_layer_to_nearest_ceramic_atom": {"Au–Mo": {"least_angstrom": 2.73, "mean_angstrom": 3.12, "film_atoms": 6, "film_atoms_near_the_least": 5, "near_means_within_angstrom": 0.35}, "Au–B": {"least_angstrom": 2.3, "mean_angstrom": 2.86, "film_atoms": 6, "film_atoms_near_the_least": 2, "near_means_within_angstrom": 0.35}, "Cu–Mo": {"least_angstrom": 2.56, "mean_angstrom": 2.75, "film_atoms": 18, "film_atoms_near_the_least": 17, "near_means_within_angstrom": 0.35}, "Cu–B": {"least_angstrom": 2.05, "mean_angstrom": 2.55, "film_atoms": 18, "film_atoms_near_the_least": 12, "near_means_within_angstrom": 0.35}}, "in_the_top_angstrom_of_a_cell_of_the_bare_face": "1 Mo and 4 B", "area_angstrom2": 129.4, "film_principal_strains": [-0.008, -0.0912], "angle_as_laid_between_film_shortest_in_plane_bond_and_face_shortest_repeat_degrees": 27.9, "k_mesh": [3, 2, 1], "crystals": ["MoB₂ is indexed in R-3m, with a = 3.010 Å, c = 20.848 Å, as DFT relaxed it. It started from the Materials Project's entry mp-2331, which PET-MAD relaxed first.", "Cu₃Au is indexed in Pm-3m, with a = 3.716 Å, as DFT relaxed it. It started from the Crystallography Open Database's entry 9013496, which PET-MAD relaxed first."], "structure_relaxed_by_PET_MAD": {"cell_angstrom": [[9.029, 0.0, 0.0], [0.0, 14.327, 0.0], [0.0, 0.0, 28.929]], "elements": ["Mo", "Mo", "Mo", "Mo", "Mo", "Mo", "B", "B", "B", "B", "B", "B", "B", "B", "B", "B", "B", "B", "B", "B", "B", "B", "B", "B", "B", "B", "B", "B", "B", "B", "Mo", "Mo", "Mo", "Mo", "Mo", "Mo", "Mo", "Mo", "Mo", "Mo", "Mo", "Mo", "B", "B", "B", "B", "B", "B", "B", "B", "B", "B", "B", "B", "B", "B", "B", "B", "B", "B", "B", "B", "B", "B", "B", "B", "Mo", "Mo", "Mo", "Mo", "Mo", "Mo", "Mo", "Mo", "Mo", "Mo", "Mo", "Mo", "B", "B", "B", "B", "B", "B", "B", "B", "B", "B", "B", "B", "B", "B", "B", "B", "B", "B", "B", "B", "B", "B", "B", "B", "Mo", "Mo", "Mo", "Mo", "Mo", "Mo", "Mo", "Mo", "Mo", "Mo", "Mo", "Mo", "B", "B", "B", "B", "B", "B", "B", "B", "B", "B", "B", "B", "B", "B", "B", "B", "B", "B", "B", "B", "B", "B", "B", "B", "Mo", "Mo", "Mo", "Mo", "Mo", "Mo", "Cu", "Cu", "Cu", "Cu", "Cu", "Cu", "Cu", "Cu", "Cu", "Cu", "Cu", "Cu", "Cu", "Cu", "Cu", "Cu", "Cu", "Cu", "Au", "Au", "Au", "Au", "Au", "Au", "Cu", "Cu", "Cu", "Cu", "Cu", "Cu", "Cu", "Cu", "Cu", "Cu", "Cu", "Cu", "Cu", "Cu", "Cu", "Cu", "Cu", "Cu", "Au", "Au", "Au", "Au", "Au", "Au", "Cu", "Cu", "Cu", "Cu", "Cu", "Cu", "Cu", "Cu", "Cu", "Cu", "Cu", "Cu", "Cu", "Cu", "Cu", "Cu", "Cu", "Cu", "Au", "Au", "Au", "Au", "Au", "Au", "Cu", "Cu", "Cu", "Cu", "Cu", "Cu", "Cu", "Cu", "Cu", "Cu", "Cu", "Cu", "Cu", "Cu", "Cu", "Cu", "Cu", "Cu", "Au", "Au", "Au", "Au", "Au", "Au"], "positions_angstrom": [[1.505, 6.334, 5.5], [1.505, 13.498, 5.5], [4.515, 6.334, 5.5], [4.515, 13.498, 5.5], [7.524, 6.334, 5.5], [7.524, 13.498, 5.5], [0.0, 0.826, 5.688], [0.0, 7.989, 5.688], [3.01, 0.826, 5.688], [3.01, 7.989, 5.688], [6.019, 0.826, 5.688], [6.019, 7.989, 5.688], [1.506, 4.21, 6.178], [1.506, 11.374, 6.178], [4.515, 4.21, 6.178], [4.515, 11.374, 6.178], [7.525, 4.21, 6.178], [7.525, 11.374, 6.178], [0.001, 4.948, 6.463], [0.001, 12.111, 6.463], [3.01, 4.948, 6.463], [3.01, 12.111, 6.463], [6.02, 4.948, 6.463], [6.02, 12.111, 6.463], [1.505, 1.199, 6.361], [1.505, 8.362, 6.361], [4.515, 1.199, 6.361], [4.515, 8.362, 6.361], [7.524, 1.199, 6.361], [7.524, 8.362, 6.361], [0.0, 2.784, 7.095], [0.0, 9.948, 7.095], [3.01, 2.784, 7.095], [3.01, 9.948, 7.095], [6.02, 2.784, 7.095], [6.02, 9.948, 7.095], [0.0, 6.914, 7.822], [0.0, 14.077, 7.822], [3.01, 6.914, 7.822], [3.01, 14.077, 7.822], [6.02, 6.914, 7.822], [6.02, 14.077, 7.822], [1.505, 1.432, 8.251], [1.505, 8.596, 8.251], [4.515, 1.432, 8.251], [4.515, 8.596, 8.251], [7.524, 1.432, 8.251], [7.524, 8.596, 8.251], [0.0, 4.78, 8.394], [0.0, 11.944, 8.394], [3.01, 4.78, 8.394], [3.01, 11.944, 8.394], [6.02, 4.78, 8.394], [6.02, 11.944, 8.394], [1.505, 5.577, 9.05], [1.505, 12.741, 9.05], [4.515, 5.577, 9.05], [4.515, 12.741, 9.05], [7.524, 5.577, 9.05], [7.524, 12.741, 9.05], [0.0, 1.691, 9.107], [0.0, 8.854, 9.107], [3.01, 1.691, 9.107], [3.01, 8.854, 9.107], [6.019, 1.691, 9.107], [6.019, 8.854, 9.107], [1.505, 3.424, 9.582], [1.505, 10.588, 9.582], [4.514, 3.424, 9.582], [4.514, 10.588, 9.582], [7.524, 3.424, 9.582], [7.524, 10.588, 9.582], [1.497, 0.386, 10.375], [1.506, 7.548, 10.387], [4.524, 0.386, 10.374], [4.513, 7.547, 10.387], [7.525, 0.385, 10.384], [7.525, 7.551, 10.399], [-0.006, 2.102, 10.832], [0.001, 9.259, 10.834], [3.008, 2.097, 10.816], [3.009, 9.261, 10.83], [6.026, 2.102, 10.829], [6.015, 9.257, 10.836], [1.498, 5.383, 10.901], [1.503, 12.548, 10.892], [4.522, 5.383, 10.902], [4.514, 12.548, 10.893], [7.526, 5.385, 10.911], [7.523, 12.547, 10.903], [-0.001, 6.209, 11.59], [-0.002, 13.371, 11.567], [3.01, 6.197, 11.56], [3.007, 13.375, 11.558], [6.022, 6.208, 11.594], [6.018, 13.37, 11.569], [1.501, 2.359, 11.67], [1.504, 9.519, 11.684], [4.518, 2.36, 11.664], [4.513, 9.518, 11.685], [7.526, 2.355, 11.698], [7.521, 9.513, 11.684], [-0.005, 4.053, 12.138], [0.0, 11.213, 12.12], [3.011, 4.048, 12.115], [3.008, 11.221, 12.114], [6.03, 4.054, 12.138], [6.015, 11.211, 12.126], [0.011, 1.015, 12.892], [0.0, 8.178, 12.906], [3.012, 1.017, 12.829], [3.01, 8.175, 12.889], [6.014, 1.015, 12.878], [6.016, 8.174, 12.912], [1.506, 2.706, 13.423], [1.508, 9.851, 13.453], [4.516, 2.726, 13.405], [4.504, 9.846, 13.457], [7.528, 2.651, 13.491], [7.517, 9.894, 13.428], [-0.014, 5.994, 13.466], [0.003, 13.155, 13.42], [3.008, 5.988, 13.404], [3.003, 13.177, 13.39], [6.044, 5.986, 13.47], [6.004, 13.15, 13.422], [1.533, 6.76, 13.878], [1.52, 13.973, 13.97], [4.492, 6.759, 13.88], [4.479, 13.97, 13.966], [7.528, 6.799, 14.073], [7.516, 13.948, 13.92], [0.006, 2.927, 14.275], [0.002, 10.125, 14.24], [3.013, 2.958, 14.258], [3.002, 10.081, 14.305], [6.019, 2.952, 14.248], [6.005, 10.12, 14.264], [1.521, 4.661, 14.553], [1.533, 11.836, 14.523], [4.49, 4.679, 14.568], [4.468, 11.817, 14.53], [7.552, 4.624, 14.619], [7.531, 11.837, 14.592], [14.108, 5.181, 17.098], [9.053, 17.222, 16.386], [14.244, 9.656, 16.21], [9.524, 7.144, 15.616], [14.978, 13.973, 15.505], [9.763, 12.105, 16.981], [14.404, 7.181, 15.674], [9.678, 5.057, 16.971], [14.265, 12.001, 16.993], [9.734, 9.707, 16.168], [13.406, 15.811, 15.129], [9.044, 14.053, 15.522], [11.883, 5.932, 16.587], [5.989, 3.117, 16.303], [11.997, 10.911, 16.614], [7.491, 8.634, 15.188], [10.748, 15.772, 15.177], [7.517, 12.971, 17.084], [7.432, 6.222, 16.867], [12.074, 3.287, 16.745], [7.484, 10.455, 17.042], [12.002, 8.368, 15.944], [7.391, 15.482, 17.085], [12.131, 13.548, 16.538], [8.206, 4.632, 18.965], [12.553, 16.569, 19.148], [8.244, 9.386, 19.185], [12.883, 7.031, 18.656], [8.378, 14.228, 19.119], [12.751, 11.837, 19.004], [8.259, 7.027, 19.166], [12.777, 4.608, 19.072], [8.245, 11.809, 19.149], [12.852, 9.437, 18.436], [8.356, 16.576, 19.144], [12.536, 14.231, 19.137], [6.062, 5.837, 19.203], [10.458, 3.415, 18.916], [5.962, 10.682, 19.133], [10.249, 8.089, 17.878], [4.861, 15.375, 17.468], [10.517, 13.041, 19.108], [10.604, 5.965, 19.126], [5.964, 3.195, 18.903], [10.564, 10.447, 18.92], [6.074, 8.239, 18.284], [10.399, 15.355, 17.822], [5.923, 13.362, 19.067], [6.835, 7.067, 21.284], [11.35, 4.679, 21.284], [6.835, 11.842, 21.284], [11.35, 9.454, 21.284], [6.835, 16.618, 21.284], [11.35, 14.23, 21.284], [6.835, 4.679, 21.284], [11.35, 16.618, 21.284], [6.835, 9.454, 21.284], [11.35, 7.067, 21.284], [6.835, 14.23, 21.284], [11.35, 11.842, 21.284], [9.092, 5.873, 21.284], [13.607, 3.485, 21.284], [9.092, 10.648, 21.284], [13.607, 8.261, 21.284], [9.092, 15.424, 21.284], [13.607, 13.036, 21.284], [13.607, 5.873, 21.284], [9.092, 3.485, 21.284], [13.607, 10.648, 21.284], [9.092, 8.261, 21.284], [13.607, 15.424, 21.284], [9.092, 13.036, 21.284], [14.359, 4.679, 23.429], [9.845, 16.618, 23.429], [14.359, 9.454, 23.429], [9.845, 7.067, 23.429], [14.359, 14.23, 23.429], [9.845, 11.842, 23.429], [14.359, 7.067, 23.429], [9.845, 4.679, 23.429], [14.359, 11.842, 23.429], [9.845, 9.454, 23.429], [14.359, 16.618, 23.429], [9.845, 14.23, 23.429], [12.102, 5.873, 23.429], [7.588, 3.485, 23.429], [12.102, 10.648, 23.429], [7.588, 8.261, 23.429], [12.102, 15.424, 23.429], [7.588, 13.036, 23.429], [7.588, 5.873, 23.429], [12.102, 3.485, 23.429], [7.588, 10.648, 23.429], [12.102, 8.261, 23.429], [7.588, 15.424, 23.429], [12.102, 13.036, 23.429]]}, "structure_relaxed_by_DFT": {"cell_angstrom": [[9.029, 0.0, 0.0], [0.0, 14.327, 0.0], [0.0, 0.0, 28.929]], "elements": ["Mo", "Mo", "Mo", "Mo", "Mo", "Mo", "B", "B", "B", "B", "B", "B", "B", "B", "B", "B", "B", "B", "B", "B", "B", "B", "B", "B", "B", "B", "B", "B", "B", "B", "Mo", "Mo", "Mo", "Mo", "Mo", "Mo", "Mo", "Mo", "Mo", "Mo", "Mo", "Mo", "B", "B", "B", "B", "B", "B", "B", "B", "B", "B", "B", "B", "B", "B", "B", "B", "B", "B", "B", "B", "B", "B", "B", "B", "Mo", "Mo", "Mo", "Mo", "Mo", "Mo", "Mo", "Mo", "Mo", "Mo", "Mo", "Mo", "B", "B", "B", "B", "B", "B", "B", "B", "B", "B", "B", "B", "B", "B", "B", "B", "B", "B", "B", "B", "B", "B", "B", "B", "Mo", "Mo", "Mo", "Mo", "Mo", "Mo", "Mo", "Mo", "Mo", "Mo", "Mo", "Mo", "B", "B", "B", "B", "B", "B", "B", "B", "B", "B", "B", "B", "B", "B", "B", "B", "B", "B", "B", "B", "B", "B", "B", "B", "Mo", "Mo", "Mo", "Mo", "Mo", "Mo", "Cu", "Cu", "Cu", "Cu", "Cu", "Cu", "Cu", "Cu", "Cu", "Cu", "Cu", "Cu", "Cu", "Cu", "Cu", "Cu", "Cu", "Cu", "Au", "Au", "Au", "Au", "Au", "Au", "Cu", "Cu", "Cu", "Cu", "Cu", "Cu", "Cu", "Cu", "Cu", "Cu", "Cu", "Cu", "Cu", "Cu", "Cu", "Cu", "Cu", "Cu", "Au", "Au", "Au", "Au", "Au", "Au", "Cu", "Cu", "Cu", "Cu", "Cu", "Cu", "Cu", "Cu", "Cu", "Cu", "Cu", "Cu", "Cu", "Cu", "Cu", "Cu", "Cu", "Cu", "Au", "Au", "Au", "Au", "Au", "Au", "Cu", "Cu", "Cu", "Cu", "Cu", "Cu", "Cu", "Cu", "Cu", "Cu", "Cu", "Cu", "Cu", "Cu", "Cu", "Cu", "Cu", "Cu", "Au", "Au", "Au", "Au", "Au", "Au"], "positions_angstrom": [[1.505, 6.334, 5.5], [1.505, 13.498, 5.5], [4.515, 6.334, 5.5], [4.515, 13.498, 5.5], [7.524, 6.334, 5.5], [7.524, 13.498, 5.5], [0.0, 0.826, 5.688], [0.0, 7.989, 5.688], [3.01, 0.826, 5.688], [3.01, 7.989, 5.688], [6.019, 0.826, 5.688], [6.019, 7.989, 5.688], [1.506, 4.21, 6.178], [1.506, 11.374, 6.178], [4.515, 4.21, 6.178], [4.515, 11.374, 6.178], [7.525, 4.21, 6.178], [7.525, 11.374, 6.178], [0.001, 4.948, 6.463], [0.001, 12.111, 6.463], [3.01, 4.948, 6.463], [3.01, 12.111, 6.463], [6.02, 4.948, 6.463], [6.02, 12.111, 6.463], [1.505, 1.199, 6.361], [1.505, 8.362, 6.361], [4.515, 1.199, 6.361], [4.515, 8.362, 6.361], [7.524, 1.199, 6.361], [7.524, 8.362, 6.361], [0.0, 2.784, 7.095], [0.0, 9.948, 7.095], [3.01, 2.784, 7.095], [3.01, 9.948, 7.095], [6.02, 2.784, 7.095], [6.02, 9.948, 7.095], [0.0, 6.914, 7.822], [0.0, 14.077, 7.822], [3.01, 6.914, 7.822], [3.01, 14.077, 7.822], [6.02, 6.914, 7.822], [6.02, 14.077, 7.822], [1.505, 1.432, 8.251], [1.505, 8.596, 8.251], [4.515, 1.432, 8.251], [4.515, 8.596, 8.251], [7.524, 1.432, 8.251], [7.524, 8.596, 8.251], [0.0, 4.78, 8.394], [0.0, 11.944, 8.394], [3.01, 4.78, 8.394], [3.01, 11.944, 8.394], [6.02, 4.78, 8.394], [6.02, 11.944, 8.394], [1.505, 5.577, 9.05], [1.505, 12.741, 9.05], [4.515, 5.577, 9.05], [4.515, 12.741, 9.05], [7.524, 5.577, 9.05], [7.524, 12.741, 9.05], [0.0, 1.691, 9.107], [0.0, 8.854, 9.107], [3.01, 1.691, 9.107], [3.01, 8.854, 9.107], [6.019, 1.691, 9.107], [6.019, 8.854, 9.107], [1.505, 3.424, 9.582], [1.505, 10.588, 9.582], [4.514, 3.424, 9.582], [4.514, 10.588, 9.582], [7.524, 3.424, 9.582], [7.524, 10.588, 9.582], [1.497, 0.379, 10.386], [1.504, 7.544, 10.398], [4.523, 0.378, 10.385], [4.515, 7.542, 10.396], [7.524, 0.38, 10.396], [7.526, 7.547, 10.406], [-0.002, 2.111, 10.819], [-0.002, 9.267, 10.822], [3.01, 2.108, 10.805], [3.01, 9.267, 10.82], [6.026, 2.111, 10.816], [6.018, 9.262, 10.825], [1.503, 5.386, 10.885], [1.503, 12.549, 10.879], [4.521, 5.386, 10.887], [4.514, 12.548, 10.88], [7.529, 5.388, 10.894], [7.523, 12.548, 10.883], [0.005, 6.186, 11.577], [-0.004, 13.348, 11.555], [3.012, 6.186, 11.554], [3.008, 13.351, 11.549], [6.023, 6.186, 11.578], [6.021, 13.346, 11.557], [1.503, 2.37, 11.666], [1.503, 9.525, 11.675], [4.52, 2.371, 11.662], [4.515, 9.525, 11.676], [7.528, 2.359, 11.688], [7.522, 9.521, 11.681], [-0.0, 4.054, 12.145], [-0.003, 11.216, 12.127], [3.012, 4.053, 12.13], [3.008, 11.218, 12.123], [6.034, 4.058, 12.146], [6.018, 11.212, 12.136], [0.004, 1.02, 12.879], [-0.001, 8.183, 12.89], [3.011, 1.02, 12.806], [3.008, 8.184, 12.868], [6.02, 1.022, 12.87], [6.015, 8.177, 12.89], [1.514, 2.719, 13.421], [1.507, 9.868, 13.444], [4.518, 2.743, 13.401], [4.506, 9.858, 13.452], [7.531, 2.665, 13.485], [7.516, 9.887, 13.434], [0.002, 5.987, 13.438], [-0.002, 13.15, 13.402], [3.014, 5.984, 13.403], [3.005, 13.167, 13.391], [6.042, 5.98, 13.441], [6.02, 13.142, 13.404], [1.549, 6.767, 13.914], [1.525, 13.959, 13.934], [4.499, 6.754, 13.911], [4.485, 13.956, 13.919], [7.533, 6.778, 14.013], [7.523, 13.947, 13.926], [0.011, 2.936, 14.27], [-0.002, 10.137, 14.237], [3.017, 2.96, 14.275], [3.001, 10.079, 14.335], [6.026, 2.964, 14.25], [6.011, 10.127, 14.268], [1.514, 4.655, 14.553], [1.523, 11.829, 14.51], [4.504, 4.678, 14.559], [4.472, 11.812, 14.516], [7.567, 4.627, 14.587], [7.533, 11.829, 14.571], [14.034, 5.126, 17.097], [9.08, 17.197, 16.382], [14.176, 9.628, 16.184], [9.448, 7.103, 15.603], [14.96, 13.963, 15.465], [9.723, 12.068, 16.95], [14.248, 7.178, 15.782], [9.595, 5.06, 16.943], [14.224, 11.997, 16.965], [9.66, 9.676, 16.172], [13.402, 15.788, 15.104], [9.062, 14.032, 15.504], [11.822, 5.95, 16.649], [5.982, 3.108, 16.292], [11.962, 10.858, 16.581], [7.439, 8.55, 15.197], [10.759, 15.734, 15.163], [7.494, 12.945, 17.004], [7.33, 6.194, 16.812], [12.062, 3.282, 16.696], [7.402, 10.425, 17.005], [11.9, 8.326, 15.82], [7.371, 15.464, 17.03], [12.081, 13.506, 16.537], [8.181, 4.62, 18.936], [12.545, 16.565, 19.078], [8.253, 9.38, 19.107], [12.839, 7.058, 18.767], [8.394, 14.213, 19.033], [12.748, 11.842, 18.958], [8.271, 7.027, 19.053], [12.74, 4.601, 19.042], [8.226, 11.803, 19.082], [12.827, 9.428, 18.432], [8.346, 16.56, 19.065], [12.558, 14.228, 19.094], [6.058, 5.827, 19.139], [10.443, 3.415, 18.856], [5.962, 10.695, 19.1], [10.384, 8.119, 17.9], [4.841, 15.367, 17.423], [10.534, 13.047, 19.034], [10.569, 5.943, 19.079], [5.943, 3.178, 18.876], [10.549, 10.469, 18.909], [6.045, 8.236, 18.302], [10.426, 15.369, 17.797], [5.938, 13.385, 19.0], [6.846, 7.051, 21.2], [11.36, 4.663, 21.2], [6.846, 11.826, 21.2], [11.36, 9.439, 21.2], [6.846, 16.602, 21.2], [11.36, 14.214, 21.2], [6.846, 4.663, 21.2], [11.36, 16.602, 21.2], [6.846, 9.439, 21.2], [11.36, 7.051, 21.2], [6.846, 14.214, 21.2], [11.36, 11.826, 21.2], [9.103, 5.857, 21.2], [13.618, 3.469, 21.2], [9.103, 10.632, 21.2], [13.618, 8.245, 21.2], [9.103, 15.408, 21.2], [13.618, 13.02, 21.2], [13.618, 5.857, 21.2], [9.103, 3.469, 21.2], [13.618, 10.632, 21.2], [9.103, 8.245, 21.2], [13.618, 15.408, 21.2], [9.103, 13.02, 21.2], [14.37, 4.663, 23.345], [9.856, 16.602, 23.345], [14.37, 9.439, 23.345], [9.856, 7.051, 23.345], [14.37, 14.214, 23.345], [9.856, 11.826, 23.345], [14.37, 7.051, 23.345], [9.856, 4.663, 23.345], [14.37, 11.826, 23.345], [9.856, 9.439, 23.345], [14.37, 16.602, 23.345], [9.856, 14.214, 23.345], [12.113, 5.857, 23.345], [7.598, 3.469, 23.345], [12.113, 10.632, 23.345], [7.598, 8.245, 23.345], [12.113, 15.408, 23.345], [7.598, 13.02, 23.345], [7.598, 5.857, 23.345], [12.113, 3.469, 23.345], [7.598, 10.632, 23.345], [12.113, 8.245, 23.345], [7.598, 15.408, 23.345], [12.113, 13.02, 23.345]]}, "work_of_adhesion_is_capped": "The calculated work to part is larger than the metal's own work of cohesion, so the work of adhesion is the latter. The work to part is the interface's, and a margin of under about 0.1 J/m² doesn't settle which would break first.", "notes_on_the_results": {"warnings": ["The first layer's atoms have moved sideways against one another by 0.5 Å in rms, so that layer has turned or rearranged under the rest of the film, and the results are for that structure. In PET-MAD this placing takes 2.77 J/m² to part, against a median of 2.69 for all 16.", "The first layer has been pulled out of shape. For 1 of its 18 Cu, the nearest atom of the film's other layers is 3.42 Å away, against 2.57 Å as it was laid. Parting the film just behind that layer wasn't calculated.", "Relaxed from where they part, the two sides would give 3.58 J/m². The work to part is less, since a side lies lower when it's relaxed as it was first made.", "In every placing that PET-MAD tried, some atom left its layer, so this interface is not abrupt."]}, "run_times": ["search of a film's placings with PET-MAD (240 atoms): 424 s on 16 vCPUs (AMD EPYC).", "r²SCAN+rVV10 relaxation of a slab, 6 runs (96 to 240 atoms): 172 to 3,451 s each on 16 vCPUs (Intel Xeon)."]}